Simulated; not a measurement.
{"formula": "Cr3Ti4(PO4)6", "space_group": "P-1", "property": "dielectric response", "method": {"name": "r²SCAN+U (U = 1 eV on Cr and 1.4 eV on Ti) finite displacements for the vibrations and the Born charges, by forces and Berry phases, and HSE06 perturbation theory for the electronic permittivity, at 0 K, in its magnetic order", "program": "dft", "known_error": "In our tests of this method on magnetic insulators in which HSE06 gave a value, most of them with a U, the electronic permittivity was typically 5% from the measured one (12 crystals, whose mean errors reached 10%), and the static one typically 7% (15, many measured at room temperature, whose mean errors reached 21%)."}, "notes": ["Perturbation theory here doesn't take r²SCAN with spin, so the electronic permittivity is HSE06's, on the same structure.", "The indices and the reflectance, at normal incidence, hold well below the gap and above the vibrations, and the polarisability is by Clausius and Mossotti's relation. A single permittivity is a mean over directions, and the single index and the reflectance follow from the mean electronic permittivity. The principal indices are listed lowest first, and the birefringence is their spread.", "Tensors have x along a and y in the plane of a and b, and a Born tensor is that of the atom at its site's listed position, with a row for each direction of the field. An element's sites are numbered in the structure's order.", "The listed frequencies are harmonic, at Γ and transverse, with each degenerate set given once. Stability away from Γ wasn't calculated.", "The remaining notes are on the crystal's structure and ground state.", "In our tests on oxides, the gap in r²SCAN with a U missed measured ones by 0.5 eV on average, and was about as often too wide as too narrow.", "r²SCAN+U can choose the wrong magnetic order, or give one to a crystal that really has none."], "values": {"static_permittivity": 8.66, "electronic_permittivity": 3.21, "ionic_permittivity": 5.44, "refractive_index": 1.79, "principal_refractive_indices": [1.761, 1.804, 1.812], "birefringence": 0.05, "reflectance_below_the_gap": 0.081, "electronic_polarisability_Å3_per_formula_unit": 43.5, "static_permittivity_tensor": [[8.51, 0.36, 0.37], [0.36, 7.88, -0.52], [0.37, -0.52, 9.57]], "electronic_permittivity_tensor": [[3.24, 0, -0.06], [0, 3.26, -0.04], [-0.06, -0.04, 3.14]], "born_charges_e": [{"site": "Cr1", "mean": 2.41, "tensor": [[2.11, -0.11, -0.18], [-0.23, 3.0, 0.1], [-0.3, -0.1, 2.13]]}, {"site": "Cr2", "mean": 2.26, "tensor": [[2.46, -0.15, -0.17], [-0.1, 2.56, 0.05], [-0.17, -0.05, 1.76]]}, {"site": "Ti1", "mean": 3.96, "tensor": [[4.79, 0.07, -0.3], [0.14, 3.54, 0.21], [-0.2, 0.09, 3.56]]}, {"site": "Ti2", "mean": 3.76, "tensor": [[3.45, 0.15, -0.13], [0.03, 4.0, -0.85], [-0.16, -0.53, 3.83]]}, {"site": "P1", "mean": 3.99, "tensor": [[4.17, -0.26, 0.1], [-0.13, 3.61, -0.16], [0.14, 0.03, 4.18]]}, {"site": "P2", "mean": 3.98, "tensor": [[4.02, 0.2, 0.01], [0.03, 4.13, 0.18], [0.12, 0.36, 3.79]]}, {"site": "P3", "mean": 4.39, "tensor": [[4.85, -0.04, 0.1], [0.13, 4.35, -0.11], [-0.01, -0.46, 3.97]]}, {"site": "O1", "mean": -1.91, "tensor": [[-2.25, 0.36, -0.31], [0.37, -1.63, 0.64], [-0.32, 0.69, -1.84]]}, {"site": "O2", "mean": -1.96, "tensor": [[-1.23, 0.09, 0.35], [-0.01, -1.8, 0.38], [0.32, 0.11, -2.86]]}, {"site": "O3", "mean": -1.71, "tensor": [[-1.38, 0.63, 0.32], [0.59, -2.17, -0.56], [0.32, -0.58, -1.59]]}, {"site": "O4", "mean": -1.9, "tensor": [[-2.6, -0.5, 0.11], [-0.43, -1.92, -0.16], [0.09, -0.27, -1.18]]}, {"site": "O5", "mean": -1.85, "tensor": [[-1.16, 0.15, 0.13], [0.18, -2.65, -1.15], [0.11, -1.08, -1.73]]}, {"site": "O6", "mean": -1.84, "tensor": [[-1.35, -0.34, 0.43], [-0.32, -1.7, -0.09], [0.43, -0.16, -2.48]]}, {"site": "O7", "mean": -2.14, "tensor": [[-3.86, 0.06, 0.74], [-0.07, -1.15, -0.02], [0.76, -0.02, -1.41]]}, {"site": "O8", "mean": -2.12, "tensor": [[-2.73, 0.56, -0.47], [0.48, -1.67, 0.72], [-0.46, 0.76, -1.96]]}, {"site": "O9", "mean": -1.82, "tensor": [[-1.22, 0.05, -0.18], [0, -2.68, -0.66], [-0.19, -0.29, -1.58]]}, {"site": "O10", "mean": -2.14, "tensor": [[-3.27, -0.03, -0.71], [0.09, -1.22, 0.24], [-0.66, 0.32, -1.93]]}, {"site": "O11", "mean": -2.21, "tensor": [[-1.2, -0.21, 0.1], [-0.19, -3.02, 1.66], [0.08, 1.55, -2.43]]}, {"site": "O12", "mean": -1.94, "tensor": [[-2.55, -0.75, -0.01], [-0.66, -2.09, -0.36], [-0.06, -0.43, -1.17]]}], "infrared_active_frequencies_cm-1": [103, 113, 133, 140, 148, 160, 166, 174, 187, 191, 204, 215, 222, 241, 246, 255, 261, 275, 291, 312, 317, 324, 344, 354, 365, 380, 388, 411, 425, 438, 460, 483, 527, 550, 561, 576, 579, 592, 601, 613, 643, 655, 920, 935, 944, 954, 962, 990, 1007, 1050, 1066, 1100, 1150, 1189], "permittivity_that_each_adds": [0.68, 0.03, 0.01, 0.05, 0.19, 0.01, 0.01, 0.02, 0.05, 0.02, 0.1, 0.02, 0.06, 0.03, 0.15, 0.03, 0.13, 0.26, 0.03, 0.01, 0.35, 0.01, 0.64, 0.36, 0.48, 0.21, 0.03, 0.07, 0.11, 0.02, 0.03, 0.01, 0.01, 0.02, 0.02, 0.03, 0.01, 0.09, 0.01, 0.05, 0.05, 0.0, 0.23, 0.02, 0.17, 0.09, 0.05, 0.02, 0.07, 0.06, 0.05, 0.02, 0.11, 0.03], "other_optical_frequencies_cm-1": [87, 102, 112, 117, 134, 151, 153, 167, 183, 191, 201, 206, 209, 232, 244, 245, 253, 264, 269, 304, 320, 329, 339, 357, 369, 378, 380, 402, 408, 439, 450, 485, 514, 550, 559, 577, 593, 604, 609, 616, 627, 648, 932, 943, 949, 959, 969, 987, 1004, 1057, 1071, 1097, 1180, 1195], "highest_polar_longitudinal_frequency_cm-1": 1262}, "structure": {"cell": {"a": 6.38, "b": 8.105, "c": 9.475, "alpha": 105.95, "beta": 106.82, "gamma": 101.64}, "sites": [["Cr", "1a", 0, 0, 0], ["Cr", "2i", 0.2589, 0.8023, 0.2663], ["Ti", "2i", 0.0365, 0.7079, 0.5176], ["Ti", "2i", 0.3887, 0.4584, 0.1202], ["P", "2i", 0.1012, 0.5997, 0.84], ["P", "2i", 0.2259, 0.1412, 0.7698], ["P", "2i", 0.4107, 0.2412, 0.3784], ["O", "2i", 0.0241, 0.1924, 0.6714], ["O", "2i", 0.0823, 0.5583, 0.666], ["O", "2i", 0.1247, 0.7914, 0.9266], ["O", "2i", 0.1167, 0.5286, 0.1618], ["O", "2i", 0.1988, 0.9452, 0.698], ["O", "2i", 0.2221, 0.189, 0.9398], ["O", "2i", 0.2601, 0.2958, 0.471], ["O", "2i", 0.308, 0.5415, 0.9228], ["O", "2i", 0.3011, 0.048, 0.2625], ["O", "2i", 0.3498, 0.7284, 0.5025], ["O", "2i", 0.4341, 0.3611, 0.2793], ["O", "2i", 0.4567, 0.2581, 0.7746]], "relaxed_in": "r²SCAN+U (U = 1 eV on Cr and 1.4 eV on Ti)", "starting_structure": "a calculated one from the Materials Project"}, "ground_state": {"method": "r²SCAN+U", "program": "dft", "energy_above_hull_meV_per_atom": 21, "magnetic_order": "antiferromagnetic"}, "notes_on_the_results": {"notes": ["Of the 5.44 that the ions add to the mean permittivity, 0.68 comes from the vibration at 103 cm⁻¹ (kinetic energy 69% Cr and 20% O), 0.64 from that at 344 cm⁻¹ (46% O and 44% Ti) and 0.48 from that at 365 cm⁻¹ (56% O and 26% Cr). The polar vibrations' mean frequency, weighted by what each adds and taken over inverse squares, is 216 cm⁻¹.", "The lowest optical vibration's kinetic energy is 57% Cr and 27% O, and the highest one's 63% O and 36% P.", "The structure's symmetry forbids piezoelectricity.", "A comparison in PBEsol, with a U of 2.8 eV on Cr and 4 eV on Ti, on the crystal relaxed again, gave no result. One of its runs stopped before its end. That relaxation, and any run in PBEsol with phonons or Berry phases, count in this record's times, but not in its values."]}, "run_times": {"this_property": ["r²SCAN+U finite-difference Γ-point phonons with their ground state (74 atoms, 18 k-points, spin-polarised): 3.1 h on 16 vCPUs (Intel Xeon).", "r²SCAN+U single point with Berry-phase polarisation, 112 runs (74 atoms, 36 k-points, spin-polarised): 78 s to 7.9 min each on 16 vCPUs, summing to 8.4 h.", "HSE06 single point (74 atoms, 8 k-points, spin-polarised): 98 min on 16 vCPUs (Intel Xeon).", "HSE06 DFPT permittivity and Born charges with their ground state (74 atoms, 8 k-points, further k-points of its own for the field's response, spin-polarised): 70 min on 32 vCPUs (Intel Xeon).", "PBEsol+U single point, 3 runs (74 atoms, spin-polarised): from 17 s (18 k-points) to 91 s (48 k-points) on 16 vCPUs, summing to 2.6 min.", "PBEsol+U search for the lowest filling of the orbitals (74 atoms, 4 k-points, spin-polarised, light settings): 5.9 min on 16 vCPUs (Intel Xeon).", "PBEsol+U relaxation (74 atoms, 18 k-points, spin-polarised, 6 steps): 1.9 min on 16 vCPUs (Intel Xeon).", "PBEsol+U single point with band energies, 2 runs (74 atoms, 48 k-points, spin-polarised): 2.2 min (bands at 53 k-points) and 4.5 min (bands at 95 k-points) on 16 vCPUs (Intel Xeon).", "PBEsol+U DFPT Γ-point phonons, permittivity and Born charges with their ground state, unfinished (74 atoms, 18 k-points, spin-polarised): 20 h on 16 vCPUs (Intel Xeon).", "Together these used 572 vCPU-hours."]}}